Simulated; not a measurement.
{"formula": "Y6CuZn5", "space_group": "Immm", "property": "orbital make-up of the electronic states", "method": {"name": "r²SCAN, with Löwdin's projections of the states", "program": "our DFT code", "known_error": "In our tests on 61 crystals, our DFT code and VASP agreed within 0.05 eV on a centre and 1 point on a share nine times in ten, but another choice of orbitals often changes a share by 10 to 60% of itself, and typically moves a centre by 0.1 eV, or by 0.3 for an early metal's d and 0.7 for a metal's p."}, "notes": ["Our DFT code projects the states on free atoms' orbitals, made orthogonal by Löwdin's method, and our own script averages over energy, so counts and shares are approximate.", "A shell's centre is the mean energy of the middle 80% of its filled states, over all its element's atoms, and its marks are the means around their 10% and 90% points. Its count includes its share of the bonds, so a formally empty shell has one too.", "In our tests against measurement (in arXiv:1505.05245 and arXiv:2007.11150), r²SCAN put the d states of Zn and Cd 1.6 to 3.2 eV too high.", "Energies are from the Fermi level, and states are counted down to −12 eV, or −17 for Y 4d and Zn 3d. A shell may have gaps between its marks, so its centre is a mean and needn't be a level. Weight in a distant band can pull a mark far out, and the centre too.", "Densities of states are of both spins, and are converged to about 5%, except beside narrow peaks and in dips. Those at the Fermi level are averaged over about 0.1 eV, so beside a steep edge they take in its tail.", "The rest of the states lies in shells that aren't named, such as most elements' outer s, or in no orbital, as between the atoms. Most metals' empty p shells aren't projected on, so their neighbours' counts and shares take in part of that weight.", "The d shell of Y is wide enough to take in part of the neighbours' states, so its weight in the filled states and at the Fermi level can be too high."], "structure": {"cell": {"a": 5.017, "b": 7.097, "c": 15.06}, "sites": [["Y", "4g", 0, 0.2453, 0], ["Y", "8l", 0, 0.2526, 0.3353], ["Cu", "2b", 0, 0.5, 0.5], ["Zn", "2c", 0.5, 0.5, 0], ["Zn", "4i", 0, 0, 0.1703], ["Zn", "4j", 0.5, 0, 0.3323]], "relaxed_in": "r²SCAN", "starting_structure": "a calculated one from the Alexandria database"}, "values": {"filled_shells": {"Y 4d": {"electrons_per_atom": 2.5, "centre_eV": -1.8, "lower_mark_eV": -4.6, "upper_mark_eV": -0.3}, "Cu 3d": {"electrons_per_atom": 9.7, "centre_eV": -3.08, "lower_mark_eV": -3.2, "upper_mark_eV": -2.8}, "Zn 3d": {"electrons_per_atom": 9.9, "centre_eV": -7.23, "lower_mark_eV": -7.3, "upper_mark_eV": -7.1}}, "states_at_the_fermi_level_per_eV_per_atom": 0.82, "mean_states_per_eV_per_atom_in_ranges_from_the_fermi_level": {"−1.5 to 0 eV": 0.68, "−0.3 to 0 eV": 0.75, "0 to 0.3 eV": 0.95, "0 to 1.5 eV": 0.67}, "shares_at_the_fermi_level_percent": {"Y 4d": 72, "Cu 3d": 1, "Zn 3d": 1, "the rest": 26}, "states_at_the_fermi_level_per_eV_per_atom_of_its_element": {"Y 4d": 1.17, "Cu 3d": 0.14, "Zn 3d": 0.018}}, "ground_state": {"method": "r²SCAN", "program": "our DFT code", "energy_above_hull_meV_per_atom": 7, "magnetic_order": "none"}, "notes_on_the_results": {"notes": ["Within 1.5 eV of the Fermi level the density of states, per eV and atom and averaged over about 0.1 eV, is highest (1.20) at the upper end of that range. Within 1.5 eV of the Fermi level it is lowest (0.17) at +0.90 eV."]}, "run_times": {"this_property": ["Our DFT code, r²SCAN single point with density of states (12 atoms, 8×8×8 k-mesh, 14×14×14 k-mesh for the density of states): 75 s on 16 vCPUs (AMD EPYC)."]}}